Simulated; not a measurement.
{"formula": "SrYAgS3", "space_group": "Pnma", "property": "spin–orbit splittings at the band edges", "method": {"name": "r²SCAN with spin–orbit coupling", "program": "dft", "known_error": "In our tests on 11 semiconductors with no atom heavier than tellurium, r²SCAN's split-off energies were typically 5% under the measured ones (in Carrier and Wei, arXiv:cond-mat/0403409), while its gaps are usually too narrow, and its spin splittings have had only one test against measurement (Sakano et al., arXiv:1205.3005)."}, "notes": ["The bands, and so the gap, were made self-consistent with spin–orbit coupling, with no atom moved.", "The crystal has an inversion, which with time reversal keeps every level twofold, so no band's spins are split.", "The remaining notes are on the crystal's structure and ground state.", "r²SCAN puts Cu's and Ag's filled d levels too high, so such a compound's gap is typically 0.6 to 1.1 eV too narrow, and can close."], "caution": "The crystal's structure or ground state is in some doubt; see the notes after the results.", "structure": {"cell": {"a": 13.391, "b": 4.031, "c": 10.454}, "sites": [["Ag", "4c", 0.0021, 0.25, 0.092], ["Sr", "4c", 0.2684, 0.25, 0.5406], ["Y", "4c", 0.4843, 0.25, 0.8312], ["S", "4c", 0.1162, 0.25, 0.8743], ["S", "4c", 0.1434, 0.25, 0.2517], ["S", "4c", 0.3967, 0.25, 0.0663]], "relaxed_in": "r²SCAN", "starting_structure": "a calculated one from the Open Quantum Materials Database"}, "values": {"r²SCAN_gap_without_the_coupling_eV": 1.82, "r²SCAN_gap_with_the_coupling_eV": 1.82, "valence_top_at": "Γ", "conduction_bottom_at": "Γ", "valence_spin_splitting_meV": 0, "valence_spin_splitting_coefficient_α_eV_Å": 0, "conduction_spin_splitting_meV": 0, "conduction_spin_splitting_coefficient_α_eV_Å": 0}, "ground_state": {"method": "r²SCAN", "program": "dft", "energy_above_hull_meV_per_atom": 25, "magnetic_order": "none"}, "notes_on_the_results": {"notes": ["Without the coupling, neither edge is a threefold level that lies clear of the other bands, so no split-off energy is given.", "The remaining notes are on the crystal's structure and ground state.", "Another structure of this formula, one from OQMD in space group C2/m, lies 21 meV per atom below the crystal."]}, "run_times": {"this_property": ["r²SCAN+SOC single point with band energies (24 atoms, 20 k-points, with a search for the band edges over many further k-points): 33 s on 16 vCPUs (AMD EPYC)."]}}